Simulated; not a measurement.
{"formula": "Ca2(CO3)F2", "space_group": "Pbcn", "property": "effective masses", "method": {"name": "r²SCAN without spin–orbit coupling or phonons, as the bare bands' conductivity masses, averaged over each edge's carriers at 300 K", "program": "The DFT code and BoltzTraP2 26.3.1"}, "notes": ["A carrier's mass is the harmonic mean over directions.", "The distance to the next band is the least at one k-point, among the states within 0.1 eV of the edge.", "A density-of-states mass gives the effective density of states at 300 K, and can lie under the conductivity mass where a band isn't parabolic.", "Values are capped at 50 mₑ. A heavier mass is only rough, and the interpolation's noise can make it far too light.", "Coordinates of k are in the reciprocal axes of the conventional cell.", "The remaining notes are on the crystal's structure and ground state.", "The gap in r²SCAN is typically 20 to 30% too narrow, by our tests."], "caution": "Some of these results are doubtful; see the notes after them.", "structure": {"cell": {"a": 7.618, "b": 7.537, "c": 6.494}, "sites": [["Ca", "8d", 0.1759, 0.1613, 0.0344], ["C", "4c", 0, 0.5281, 0.25], ["O", "4c", 0, 0.6998, 0.25], ["O", "8d", 0.1329, 0.4446, 0.1785], ["F", "8d", 0.1199, 0.1211, 0.3979]], "relaxed_in": "r²SCAN", "starting_structure": "a measured one from the Crystallography Open Database"}, "values": {"electron_mass_mₑ": 4.1, "electron_masses_by_direction_mₑ": {"along c": 2.1, "along b": 7.4, "along a": 8.3}, "electron_density_of_states_mass_mₑ": 6.2, "effective_density_of_conduction_states_at_300_K_per_cm3": 3.9e+20, "conduction_bottom_at": "Γ", "distance_to_the_next_conduction_band_eV": 0.0, "hole_mass_mₑ": 43, "hole_masses_by_direction_mₑ": {"along b": 38, "along c": 39, "along a": "over 50"}, "hole_density_of_states_mass_mₑ": 29, "effective_density_of_valence_states_at_300_K_per_cm3": 3.9e+21, "valence_top_at": "near k = (0, 0.42, 0)", "distance_to_the_next_valence_band_eV": 0.0}, "ground_state": {"method": "r²SCAN", "program": "dft", "energy_above_hull_meV_per_atom": 10, "magnetic_order": "none"}, "notes_on_the_results": {"notes": ["Holes, whose edge lies at a point near k = (0, 0.42, 0): 38.4 mₑ along b, 38.8 along c and 58 along a, with a harmonic mean of 43.4. Their density-of-states mass, with all bands and valleys, is 29.0 mₑ. At the edge's own wavevector, the next band lies 0.01 eV lower. Among the states within 0.1 eV of the edge, that vertical distance falls to zero."], "on_the_method": {"known_error": "We have no test on bands as narrow as its electrons' and holes', whose masses depend strongly on the functional, and whose real carriers often hop as small polarons."}}, "run_times": {"this_property": ["r²SCAN single point with band energies, 5 runs (32 atoms, 36 k-points): from 10 s (bands at 39 k-points) to 28 s (bands at 320 k-points) on 16 vCPUs (AMD EPYC), summing to 1.8 min.", "r²SCAN single point with band energies (32 atoms, 36 k-points, bands at 1 k-point): 13 s on 4 vCPUs (AMD EPYC).", "BoltzTraP2, band interpolation and Boltzmann transport (32 atoms, 8 bands, 353 irreducible k-points): 4 s on 4 vCPUs (AMD EPYC).", "Together these used 30 vCPU-minutes."]}}